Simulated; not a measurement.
{"material": "amorphous SiO₂/largely crystalline HfO₂ with an oxide layer of 50% Be and 50% Ge", "family": "dipole layers between amorphous silica and largely crystalline hafnia", "design": {"dopant": "Be", "codopant": "Ge", "share": 50}, "added_cations_1e14_per_cm2": {"Be": 3.63, "Ge": 3.63}, "method": "Learned potentials made this structure. NEP89 quenched the two films, and PET-MAD relaxed them, and then, with every mass set to 25 u, melted the middle of the stack at 5000 K, held it at 3200 K for 4.5 ps, cooled it to 1400 K in 9 ps and then to 100 K, and relaxed it. r²SCAN at 500 eV (PAW, Γ point, dipole correction) then relaxed it for up to 12 steps, towards 0.12 eV/Å. Atoms tagged 0 stayed where the potentials put them, and those tagged 2 moved as one body. The undoped stacks' and crystalline oxides' values were calculated beforehand in the DFT code, with the same PAW files. A threshold shift is the vacuum step of a blank, which is the same stack with a layer of HfO₂, less this stack's.", "check_against_measurements": "This method missed its check: for six elements, differences between mean shifts were 0.32 V off, where 0.25 was allowed and predicting no change gives 0.44. That supports a large change's direction, and not its size. The other quantities are unchecked. No measured shift was compared for Be. No measured shift was compared for Ge.", "limits": "There is no silicon channel, gate metal or fixed charge, and the layer was put at the interface by hand. The potentials have no explicit long-range electrostatics. PET-MAD's energies favour large dipoles more than r²SCAN's do, so it probably exaggerates differences between layers. The slab's free faces can set its gap. The melt's height is fixed by an assumed volume for each oxide, which the added thickness mostly repeats.", "note": "This is one small glass. Its step scatters from glass to glass by 0.6 to 1.2 V, depending on the layer, so only the mean of many is a prediction. A state's shares are as the DFT code divides it among the atoms, and another division would give other shares.", "zero_of_the_shifts": "The blank only adds HfO₂ to HfO₂, which should shift nothing, yet its vacuum step lies 0.26 ± 0.05 V from that of the stack with no layer, for an unknown cause. So the zero of these shifts is unsure by about that much, and those from the blank were mostly more negative than the measured ones.", "threshold_shift_of_all_cells_V": {"mean": 0.158, "standard_error": 0.072, "cells": 126, "mean_from_the_stack_with_no_layer": 0.423}, "r2SCAN": {"vacuum_step_hafnia_less_silica_eV": -2.073, "slab_gap_eV": 3.812, "highest_filled_state_shares": {"O": 0.93, "Si": 0.03, "Hf": 0.02, "Ge": 0.01, "Be": 0.01}, "lowest_empty_state_shares": {"O": 0.42, "Si": 0.0, "Hf": 0.55, "Ge": 0.03, "Be": 0.01}, "threshold_shift_V": 1.075, "largest_force_left_eV_per_angstrom": 0.086, "dopants": {"Be": {"effective_coordination_number": 2.95, "oxygen_bond_angstrom": 1.563, "share_of_its_oxygens_on_Si": 0.09, "share_of_its_oxygens_on_Hf": 0.55}, "Ge": {"effective_coordination_number": 3.84, "oxygen_bond_angstrom": 1.759, "share_of_its_oxygens_on_Si": 0.07, "share_of_its_oxygens_on_Hf": 0.6}}, "Si_O_Si_bridges": 47, "oxygens_on_one_Si": 2, "O_O_bonds": 0}, "structure_from_the_learned_potentials": {"cell_angstrom": [10.5, 10.5, 29.0], "elements": "O O Si Si Si Si O Si O O O Si O O O O O O O O Si Si Si Si O O O O O O O Si O O O O O O Si O Si O O O Si Si Si Si O O Si Si Si O O O Si O O O O O O Si Si Si O O O O O O Hf O O O Hf O Hf O O Hf Hf O Hf O O O O Hf O Hf Hf O O O O O O O O O O O O O O O O Hf O O Hf Hf O Hf O O O O Hf Hf Hf O Hf Hf Hf Hf O O O O O O Hf O O O O Hf Hf O O Hf O Ge Ge O O Be Be O Ge Be O O Be O O O O Ge O O", "tags": "01000011111001110101001001000010001001101101101111101111101100010011000011211122222122212221112211222121211111121222211212121221121122211211212111111111111111111111", "positions_angstrom": [[1.488, 1.186, 7.227], [3.39, 1.447, 10.014], [5.208, 3.607, 6.571], [2.001, 6.512, 8.792], [0.108, 1.765, 7.922], [2.524, 10.424, 7.001], [9.75, 3.063, 11.431], [7.654, 1.157, 13.373], [2.505, 3.545, 11.012], [4.167, 0.035, 13.295], [6.784, 1.926, 12.224], [10.142, 4.735, 8.221], [2.964, 9.984, 8.52], [9.548, 8.3, 10.471], [4.587, 9.774, 10.683], [7.252, 10.126, 13.672], [0.076, 7.246, 5.428], [8.449, 7.844, 12.803], [6.92, 10.474, 6.44], [5.675, 8.372, 12.635], [5.449, 0.636, 6.774], [6.545, 5.991, 6.713], [3.671, 4.585, 11.473], [3.738, 6.014, 6.436], [5.057, 3.62, 8.188], [6.446, 3.577, 10.137], [7.717, 6.801, 5.957], [5.443, 2.107, 6.094], [2.614, 6.814, 5.604], [1.752, 9.341, 6.069], [2.149, 7.18, 10.221], [5.653, 4.68, 9.251], [9.348, 0.839, 7.412], [1.266, 7.563, 7.796], [7.375, 9.566, 11.149], [9.539, 5.99, 7.401], [3.376, 6.123, 8.021], [3.112, 8.353, 12.357], [9.0, 4.44, 11.074], [9.103, 8.836, 6.542], [4.376, 9.343, 12.276], [0.77, 2.056, 9.4], [10.342, 3.314, 7.441], [9.235, 1.094, 12.961], [6.403, 3.428, 11.751], [9.23, 7.217, 6.357], [1.995, 2.081, 10.509], [7.192, 8.896, 12.611], [4.492, 5.276, 10.228], [9.054, 4.494, 9.439], [10.021, 1.474, 11.587], [4.172, 0.146, 9.399], [2.181, 7.186, 11.842], [7.653, 4.446, 12.038], [9.702, 5.81, 11.533], [0.699, 7.567, 12.422], [9.702, 7.39, 11.826], [7.96, 9.428, 8.637], [1.148, 1.318, 11.706], [9.411, 0.489, 10.404], [6.523, 4.466, 6.145], [3.907, 4.44, 6.008], [3.986, 0.092, 6.254], [8.603, 9.59, 10.127], [1.427, 7.761, 6.179], [8.323, 10.082, 7.21], [4.917, 3.868, 12.298], [2.821, 5.732, 12.257], [5.176, 6.732, 6.246], [1.083, 5.178, 8.832], [6.45, 5.825, 8.363], [5.37, 0.556, 8.393], [7.554, 1.602, 19.421], [2.321, 2.968, 19.722], [7.554, 4.26, 21.75], [0.686, 5.764, 17.814], [5.744, 9.484, 18.358], [9.383, 5.72, 19.862], [7.555, 8.04, 23.129], [0.56, 6.794, 21.548], [4.055, 4.265, 21.76], [5.806, 5.376, 22.033], [4.053, 8.043, 23.135], [9.295, 8.176, 19.103], [5.805, 0.132, 22.042], [0.555, 4.264, 21.759], [9.305, 1.495, 23.522], [9.266, 6.414, 16.246], [2.304, 1.499, 23.529], [4.055, 2.795, 23.153], [5.805, 1.497, 23.519], [0.579, 7.146, 19.488], [7.521, 6.858, 19.425], [4.062, 5.574, 18.056], [2.305, 9.192, 23.566], [2.305, 3.944, 23.572], [0.776, 0.456, 17.788], [2.227, 5.667, 19.872], [9.301, 3.94, 23.571], [0.558, 9.518, 21.749], [4.047, 1.546, 21.566], [4.131, 8.327, 17.732], [2.303, 6.749, 23.513], [0.696, 8.399, 17.286], [7.553, 1.542, 21.564], [0.685, 2.992, 17.743], [9.05, 3.808, 16.215], [5.838, 2.866, 19.71], [9.196, 2.93, 19.335], [5.752, 4.261, 18.241], [7.52, 10.481, 18.087], [4.043, 6.794, 21.549], [9.417, 9.785, 17.747], [0.557, 8.042, 23.134], [5.807, 9.188, 23.561], [2.305, 0.138, 22.047], [7.555, 9.514, 21.743], [2.239, 8.209, 19.441], [5.775, 8.148, 19.811], [4.053, 9.519, 21.75], [2.582, 9.691, 17.477], [0.555, 2.795, 23.154], [4.047, 1.726, 19.467], [9.306, 6.745, 23.501], [0.668, 1.702, 19.52], [9.305, 5.375, 22.033], [2.304, 5.382, 22.038], [3.976, 7.058, 19.417], [5.801, 0.361, 19.939], [5.808, 3.941, 23.572], [7.06, 2.533, 17.588], [2.301, 0.46, 19.902], [5.803, 6.748, 23.5], [0.557, 1.547, 21.567], [7.555, 2.793, 23.15], [5.812, 5.63, 19.889], [9.414, 0.424, 19.8], [9.304, 9.185, 23.559], [5.696, 4.316, 16.114], [9.439, 4.452, 18.05], [9.306, 0.132, 22.042], [1.634, 6.707, 15.171], [7.553, 6.788, 21.546], [2.407, 4.324, 18.207], [2.81, 10.276, 15.711], [4.102, 3.666, 15.526], [0.44, 6.925, 16.343], [7.329, 2.023, 14.703], [3.938, 2.133, 14.883], [5.579, 5.674, 15.237], [0.263, 1.711, 16.942], [6.609, 6.787, 15.122], [8.11, 2.369, 16.179], [3.617, 0.609, 14.605], [4.204, 0.346, 17.997], [6.973, 7.822, 17.653], [2.707, 5.636, 15.194], [8.725, 8.972, 16.044], [4.142, 5.373, 14.656], [7.571, 5.264, 18.109], [9.386, 1.177, 16.525], [7.813, 7.484, 16.1], [4.023, 3.06, 17.839], [2.506, 4.343, 16.095]]}, "structure_after_r2SCAN": {"cell_angstrom": [10.5, 10.5, 29.0], "elements": "O O Si Si Si Si O Si O O O Si O O O O O O O O Si Si Si Si O O O O O O O Si O O O O O O Si O Si O O O Si Si Si Si O O Si Si Si O O O Si O O O O O O Si Si Si O O O O O O Hf O O O Hf O Hf O O Hf Hf O Hf O O O O Hf O Hf Hf O O O O O O O O O O O O O O O O Hf O O Hf Hf O Hf O O O O Hf Hf Hf O Hf Hf Hf Hf O O O O O O Hf O O O O Hf Hf O O Hf O Ge Ge O O Be Be O Ge Be O O Be O O O O Ge O O", "tags": "01000011111001110101001001000010001001101101101111101111101100010011000011211122222122212221112211222121211111121222211212121221121122211211212111111111111111111111", "positions_angstrom": [[1.488, 1.186, 7.227], [3.437, 1.464, 10.015], [5.208, 3.607, 6.571], [2.001, 6.512, 8.792], [0.108, 1.765, 7.922], [2.524, 10.424, 7.001], [9.766, 3.06, 11.434], [7.854, 1.157, 13.382], [2.545, 3.586, 10.992], [4.391, 0.074, 13.199], [6.923, 1.976, 12.319], [10.142, 4.735, 8.221], [2.964, 9.984, 8.52], [9.63, 8.317, 10.443], [4.646, 9.737, 10.634], [7.365, 10.15, 13.73], [0.076, 7.246, 5.428], [8.601, 7.918, 12.793], [6.92, 10.474, 6.44], [5.818, 8.372, 12.612], [5.449, 0.636, 6.774], [6.545, 5.991, 6.713], [3.733, 4.582, 11.477], [3.738, 6.014, 6.436], [5.057, 3.62, 8.188], [6.467, 3.568, 10.131], [7.717, 6.801, 5.957], [5.443, 2.107, 6.094], [2.614, 6.814, 5.604], [1.752, 9.341, 6.069], [2.198, 7.127, 10.246], [5.653, 4.68, 9.251], [9.348, 0.839, 7.412], [1.266, 7.563, 7.796], [7.5, 9.649, 11.186], [9.539, 5.99, 7.401], [3.376, 6.123, 8.021], [3.239, 8.352, 12.349], [9.048, 4.461, 11.075], [9.103, 8.836, 6.542], [4.513, 9.334, 12.232], [0.81, 2.107, 9.389], [10.342, 3.314, 7.441], [9.375, 0.974, 12.85], [6.469, 3.424, 11.746], [9.23, 7.217, 6.357], [2.05, 2.122, 10.478], [7.321, 8.941, 12.631], [4.532, 5.301, 10.245], [9.066, 4.501, 9.445], [10.107, 1.473, 11.493], [4.172, 0.146, 9.399], [2.289, 7.18, 11.866], [7.687, 4.487, 12.019], [9.764, 5.83, 11.524], [0.802, 7.558, 12.435], [9.811, 7.414, 11.801], [7.96, 9.428, 8.637], [1.227, 1.344, 11.669], [9.506, 0.503, 10.289], [6.523, 4.466, 6.145], [3.907, 4.44, 6.008], [3.986, 0.092, 6.254], [8.671, 9.603, 10.099], [1.427, 7.761, 6.179], [8.323, 10.082, 7.21], [4.957, 3.803, 12.264], [2.943, 5.735, 12.327], [5.176, 6.732, 6.246], [1.083, 5.178, 8.832], [6.45, 5.825, 8.363], [5.37, 0.556, 8.393], [8.384, 1.703, 19.32], [3.118, 3.056, 19.612], [8.39, 4.368, 21.644], [1.514, 5.836, 17.684], [6.578, 9.579, 18.269], [10.222, 5.805, 19.742], [8.391, 8.149, 23.023], [1.396, 6.902, 21.442], [4.891, 4.374, 21.654], [6.641, 5.485, 21.928], [4.889, 8.152, 23.029], [10.109, 8.276, 19.012], [6.641, 0.24, 21.936], [1.391, 4.373, 21.654], [10.14, 1.603, 23.416], [10.088, 6.49, 16.171], [3.14, 1.608, 23.423], [4.89, 2.904, 23.047], [6.641, 1.605, 23.414], [1.4, 7.227, 19.37], [8.36, 6.95, 19.317], [4.886, 5.667, 17.953], [3.141, 9.3, 23.46], [3.14, 4.052, 23.467], [1.527, 0.538, 17.716], [3.049, 5.756, 19.761], [10.137, 4.048, 23.465], [1.393, 9.627, 21.644], [4.883, 1.655, 21.46], [4.946, 8.434, 17.672], [3.139, 6.858, 23.407], [1.513, 8.456, 17.229], [8.389, 1.65, 21.458], [1.496, 3.074, 17.591], [9.795, 3.882, 16.052], [6.663, 2.977, 19.627], [10.034, 3.03, 19.202], [6.577, 4.354, 18.136], [8.35, 10.577, 17.989], [4.879, 6.903, 21.443], [10.217, 9.859, 17.615], [1.392, 8.15, 23.028], [6.643, 9.296, 23.455], [3.141, 0.246, 21.941], [8.391, 9.623, 21.637], [3.061, 8.293, 19.362], [6.618, 8.246, 19.721], [4.889, 9.627, 21.644], [3.382, 9.815, 17.536], [1.39, 2.903, 23.048], [4.884, 1.838, 19.366], [10.142, 6.853, 23.396], [1.46, 1.812, 19.405], [10.141, 5.484, 21.928], [3.14, 5.49, 21.932], [4.816, 7.146, 19.312], [6.645, 0.464, 19.844], [6.644, 4.05, 23.466], [7.888, 2.637, 17.515], [3.126, 0.538, 19.757], [6.639, 6.856, 23.394], [1.392, 1.655, 21.461], [8.39, 2.901, 23.044], [6.638, 5.732, 19.783], [10.224, 0.534, 19.732], [10.139, 9.293, 23.453], [6.474, 4.398, 16.005], [10.251, 4.54, 17.871], [10.142, 0.24, 21.937], [2.444, 6.801, 15.051], [8.389, 6.897, 21.44], [3.228, 4.407, 18.092], [3.494, 10.431, 15.763], [4.901, 3.744, 15.376], [1.268, 7.016, 16.237], [7.848, 2.027, 14.748], [4.754, 2.175, 14.808], [6.372, 5.742, 15.112], [1.055, 1.779, 16.824], [7.382, 6.869, 15.055], [8.869, 2.43, 16.057], [4.185, 0.698, 14.576], [5.055, 0.448, 17.924], [7.813, 7.917, 17.553], [3.504, 5.712, 15.016], [9.545, 9.037, 15.912], [4.951, 5.438, 14.485], [8.391, 5.36, 17.999], [10.173, 1.264, 16.384], [8.625, 7.553, 15.992], [4.844, 3.154, 17.766], [3.332, 4.436, 15.973]]}, "run_times": ["melt and quench of 2 cells with the learned potential PET-MAD, 64 runs (164 atoms): 3,076 to 6,267 s each on 4 vCPUs (AMD EPYC).", "r²SCAN relaxation, 128 runs (164 atoms): 103 to 547 s each on 16 vCPUs (AMD EPYC, Intel Xeon).", "HSE06 single point, 4 runs (164 atoms): 415 to 1,285 s each on 16 vCPUs (AMD EPYC, Intel Xeon)."]}